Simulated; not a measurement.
{"formula": "Zn3O(SO4)2", "space_group": "P2_1/m", "property": "elastic stiffness", "method": {"name": "r²SCAN, from the stresses under small strains with the atoms relaxed, at 0 K", "program": "dft", "known_error": "In our tests of r²SCAN on semiconductors and insulators without moments, the bulk modulus was typically 6% from the measured one (167 crystals), and the shear modulus 4%, mostly too high (57)."}, "notes": ["The remaining notes are on the crystal's structure and ground state.", "The gap in r²SCAN is typically 20 to 30% too narrow, by our tests."], "caution": "Some of these results are doubtful; see the notes after them.", "structure": {"cell": {"a": 7.397, "b": 6.651, "c": 7.934, "beta": 117.83}, "sites": [["Zn", "2a", 0, 0, 0], ["Zn", "2e", 0.1662, 0.25, 0.7778], ["Zn", "2e", 0.3743, 0.25, 0.2572], ["S", "2e", 0.5556, 0.25, 0.7143], ["S", "2e", 0.8489, 0.25, 0.3], ["O", "2e", 0.1301, 0.25, 0.008], ["O", "2e", 0.3983, 0.25, 0.5135], ["O", "2e", 0.4529, 0.25, 0.8351], ["O", "2e", 0.6333, 0.25, 0.2556], ["O", "2e", 0.9775, 0.25, 0.506], ["O", "4f", 0.1085, 0.5698, 0.7869], ["O", "4f", 0.3108, 0.5703, 0.2422]], "relaxed_in": "r²SCAN", "starting_structure": "a measured one from the Crystallography Open Database"}, "values": {"bulk_modulus_GPa": null, "shear_modulus_GPa": null, "young_modulus_GPa": null, "poisson_ratio": null, "elastically_stable": null, "elastic_constants_GPa": null, "density_g_per_cm3": 3.89}, "ground_state": {"method": "r²SCAN", "program": "dft", "energy_above_hull_meV_per_atom": 6, "magnetic_order": "none"}, "notes_on_the_results": {"notes": ["A strain of about 1% moves atoms by up to 0.47 Å, too far for the stresses to be taken as linear in it, so there are no reliable elastic constants. The crystal is very soft along that motion, or unstable. Atoms of the site O5, counting that element's sites in the structure's order, move furthest, one of them roughly along [110], under the strain ε₂ = −1%, ε₄ = +1.5% (x along a and y in the plane of a and b).", "A linear fit to the stresses all the same gives, in GPa, C₁₁ = 107, C₁₂ = 50.8, C₁₃ = 56.2, C₂₂ = 130, C₂₃ = 49.7, C₃₃ = 101, C₄₄ = 3.1, C₅₅ = 7.5, C₆₆ = 20.1, C₁₅ = −3.8, C₂₅ = 1.8, C₃₅ = 7.0, C₄₆ = −8.8 (atoms relaxed under strains of about 1%, x along a and y in the plane of a and b). By those the crystal would be mechanically unstable. These numbers may be far off, and don't count as results."]}, "run_times": {"this_property": ["r²SCAN relaxation in a fixed cell for the elastic constants, 8 runs (28 atoms, 60 k-points): from 37 s (8 steps) to 91 s (18 steps) on 16 vCPUs (AMD EPYC), summing to 7.4 min."]}}